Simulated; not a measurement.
{"film": "amorphous Ga–Zn oxide (Ga:Zn = 5:1)", "defect": "an oxygen vacancy", "method": "Plane-wave PAW DFT in VASP 6.6.1, with the potentials In_d, Ga_d_GW, Zn, O and H, at 450 eV, in a periodic amorphous cell of about 72 metal atoms, made self-consistent at the one k-point (¼, ¼, ¼). Each run begins with a rough one in PBEsol, which in a charged cell gives a BRMIX warning, as it starts from neutral atoms. Every run is a single point at a structure that r²SCAN relaxed in our DFT code, in a cell that a learned potential had quenched. A defect's structure is a minimum from a search about one site. It needn't be the lowest there, nor its charge the stable one. The cell has one defect for about 100 O, and a uniform background cancels any charge. Its O are matched to the perfect film's by the least movement, which also names any vacant site, and a distance from the defect is from the nearest of that site and its H. r²SCAN and LAK are meta-GGAs, and HSE06 is a screened hybrid. A quadrupole coupling, as NMR sees it, is C_Q = eQV_zz/h, where V_zz is the largest principal value in size of the electric field gradient at the nucleus, with the atoms at rest and no spin. η is that tensor's asymmetry, from 0 to 1, and near 1 the sign of C_Q means little. Q is 2.85783 for ²H, −25.58 for ¹⁷O, 772 for ¹¹⁵In, 107 for ⁷¹Ga and 122 for ⁶⁷Zn, in mb (Pyykkö, Mol. Phys. 116, 1328, 2018), the last good to 8%. The cores are frozen, so their polarisation is left out. The atoms described are any H, any hydroxyl's O, the nearest metal to any H on metal and, where electrons are trapped, the nearby metal or pair of metals whose spheres gain most s electrons in r²SCAN. Beside an H, those must also match the metals that hold the electrons in our DFT code. If that leaves no O or no metal, the most changed one is added, which is that within 4 Å whose 1s level the defect moves most, up or down. In, Ga and Zn count as bonded to O within 2.65, 2.35 and 2.5 Å, and to H within 2.45, 2.2 and 2.25, and H to O within 1.3. Sites with no such form, which can be most of them, give no value. Two sites that lead to one form count once, and a quantity is over those that have it in all its methods.", "film's_making": "The film is modelled by 8 cubic, periodic and stoichiometric cells of 174 atoms, with no surface and no hydrogen of their own. A learned potential cooled each from a melt, at 10 K/ps from 1,900 to 700 K, at no pressure. r²SCAN relaxed the cells to zero pressure, though a cube keeps a shear stress of about 1 GPa, and aged them: it put a vacancy (neutral, and +2) or a proton at each O, or a hydride beside each metal atom, relaxed, undid that and relaxed again, and kept any form that was over 0.04 eV lower with no O–O or metal–metal bond. A wider search can still find lower ones. A sputtered or ALD film isn't made so, and its structure may differ.", "known_errors": "Against PySCF's r²SCAN with all electrons in 11 small molecules, the gradients at In, Ga and Zn were on average 10 to 12% too small with the usual potentials, and 2 to 4% with semicore ones, which free the next s and p shells. With either they were about 4% too small at O, and 3% too large at H. In four cells of amorphous InGaZnO₄, semicore potentials raised In's by 10%, Ga's by 9% and Zn's by 4%. No value here is corrected for that. In five defects' cells with the usual potentials, a cutoff of 600 eV or four k-points moved an element's in r²SCAN by under 1% on average. No larger cell was tried, and no second code has repeated a film.", "lab_check": "Against seven measured couplings of Zn, Ga and O in crystalline oxides and hydroxides, r²SCAN's median miss was 20%, which misses our bar of 15%, LAK's 20% and HSE06's 18%. r²SCAN's were 20 to 26% too small at three Ga, 43% at the one Zn, and up to 17% too large at three O. With semicore potentials, which we tried afterwards, its median miss was 18%. We found none at In or H, or in a film.", "summary_of": "Quadrupole couplings", "density_g/cm³": 5.2, "cells": 8, "the size of ¹⁷O's C_Q at the most changed O within 4 Å at charge +2, in MHz": {"values": 35, "how_many_of_those_are_of_a_form_that": {"leaves a lasting rearrangement of the film": 16, "lies over another that a wider search found at its site": 9}, "mean": {"r²SCAN": 5.36, "LAK": 5.05, "HSE06": 5.53}, "standard_deviation": {"r²SCAN": 1.38, "LAK": 1.29, "HSE06": 1.42}, "least": {"r²SCAN": 2.42, "LAK": 2.3, "HSE06": 2.52}, "most": {"r²SCAN": 7.43, "LAK": 7.04, "HSE06": 7.61}, "mean_by_the_atom's_neighbours,_or_for_a_hydroxyl's_H_by_its_O's": {"Ga2Zn (6 values)": {"r²SCAN": 5.58, "LAK": 5.19, "HSE06": 5.76}, "Ga3 (20 values)": {"LAK": 5.78, "HSE06": 6.31}, "Ga3Zn (5 values)": {"r²SCAN": 3.08, "LAK": 2.96, "HSE06": 3.17}}}, "the size of ¹⁷O's C_Q at the most changed O within 4 Å at charge 0, in MHz": {"values": 32, "how_many_of_those_are_of_a_form_that": {"leaves a lasting rearrangement of the film": 5}, "mean": {"r²SCAN": 4.53, "LAK": 4.26, "HSE06": 4.68}, "standard_deviation": {"r²SCAN": 1.31, "LAK": 1.22, "HSE06": 1.34}, "least": {"r²SCAN": 1.47, "LAK": 1.39, "HSE06": 1.51}, "most": {"r²SCAN": 6.0}, "mean_by_the_atom's_neighbours,_or_for_a_hydroxyl's_H_by_its_O's": {"Ga2 (3 values)": {"r²SCAN": 5.2, "LAK": 4.87, "HSE06": 5.4}, "Ga2Zn (14 values)": {"r²SCAN": 4.99, "LAK": 4.68, "HSE06": 5.16}, "Ga3 (7 values)": {"r²SCAN": 4.96, "LAK": 4.66, "HSE06": 5.12}, "Ga3Zn (3 values)": {"r²SCAN": 2.1, "LAK": 1.99, "HSE06": 2.18}}}, "the size of ⁶⁷Zn's C_Q at the most changed metal within 4 Å at charge +2, in MHz": {"values": 7, "how_many_of_those_are_of_a_form_that": {"leaves a lasting rearrangement of the film": 4}, "mean": {"r²SCAN": 29.9, "LAK": 30.4, "HSE06": 30.7}, "standard_deviation": {"r²SCAN": 12.9, "LAK": 13.0, "HSE06": 13.4}, "least": {"r²SCAN": 17.4, "LAK": 17.8, "HSE06": 17.8}, "most": {"r²SCAN": 45.8, "LAK": 45.9, "HSE06": 48.1}}, "the size of ⁷¹Ga's C_Q at a metal with a share of the trapped electrons at charge 0, in MHz": {"values": 58, "how_many_of_those_are_of_a_form_that": {"leaves a lasting rearrangement of the film": 10}, "mean": {"r²SCAN": 22.5, "LAK": 23.6, "HSE06": 23.5}, "standard_deviation": {"r²SCAN": 6.1, "LAK": 6.2, "HSE06": 6.3}, "least": {"r²SCAN": 10.3, "LAK": 11.0, "HSE06": 10.8}, "most": {"r²SCAN": 37.0, "LAK": 38.1, "HSE06": 38.4}, "mean_by_the_atom's_neighbours,_or_for_a_hydroxyl's_H_by_its_O's": {"3 O (50 values)": {"r²SCAN": 23.1, "LAK": 24.2, "HSE06": 24.1}, "4 O (8 values)": {"r²SCAN": 18.8, "LAK": 19.7, "HSE06": 19.5}}}, "the size of ⁷¹Ga's C_Q at the most changed metal within 4 Å at charge +2, in MHz": {"values": 28, "how_many_of_those_are_of_a_form_that": {"leaves a lasting rearrangement of the film": 12, "lies over another that a wider search found at its site": 9}, "mean": {"r²SCAN": 26.5, "LAK": 26.6, "HSE06": 27.5}, "standard_deviation": {"r²SCAN": 12.4, "LAK": 12.4, "HSE06": 12.9}, "least": {"r²SCAN": 10.1, "LAK": 10.1, "HSE06": 10.5}, "most": {"r²SCAN": 59.1, "LAK": 59.4, "HSE06": 61.6}, "mean_by_the_atom's_neighbours,_or_for_a_hydroxyl's_H_by_its_O's": {"4 O (22 values)": {"r²SCAN": 26.4, "LAK": 26.4, "HSE06": 27.3}, "5 O (5 values)": {"r²SCAN": 20.8, "LAK": 20.9, "HSE06": 21.5}}}}